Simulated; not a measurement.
{"formula": "NaMnO2", "space_group": "C2/m", "property": "magnetic ground state among collinear orders", "method": {"name": "r²SCAN+U (U = 1.7 eV on Mn)", "program": "dft", "known_error": "On oxides and halides with a U in our tests, it told rightly whether a magnet has a net moment or is an antiferromagnet in 158 of 184, missed measured ordered moments by 0.3 μB on average, and gave an order to 10 of 11 that really have none. Its competing phases and elements may have used one too. Put on one zero, their energies agreed within 0.13 meV per atom in nine of ten, but about one magnetic run in fifty ended in another state."}, "notes": ["The moments are spins alone, and a site's is that within a sphere whose radius is about 0.4 of its atom's shortest bond.", "In our tests on oxides, the gap in r²SCAN with a U missed measured ones by 0.5 eV on average, and was about as often too wide as too narrow."], "caution": "Some of these results are doubtful; see the notes after them.", "values": {"magnetic_order": "antiferromagnetic", "kind_of_order_is_decided_in_this_method": true, "net_moment_μB_per_formula_unit": 0.0, "site_moments_μB": {"Mn": [3.32, -3.32], "O": [0.05, -0.05]}, "list_of_orders": [{"order": "the ground state's order (spins opposed in all of the Mn–Mn pairs at 2.88 Å, half at 3.18 Å, all at 5.68 Å and none at 5.78 Å)", "energy_meV_per_magnetic_atom": -48}, {"order": "spins opposed in all of the Mn–Mn pairs at 2.88 Å, half at 3.18 Å, all at 5.68 Å and all at 5.78 Å", "energy_meV_per_magnetic_atom": -48}, {"order": "spins opposed in all of the Mn–Mn pairs at 2.88 Å, half at 3.18 Å, none at 5.68 Å and none at 5.78 Å", "energy_meV_per_magnetic_atom": -47}, {"order": "spins opposed in half of the Mn–Mn pairs at 2.88 Å, 3/4 at 3.18 Å, half at 5.68 Å and none at 5.78 Å", "energy_meV_per_magnetic_atom": -32}, {"order": "parallel spins", "energy_meV_per_magnetic_atom": 0}]}, "structure": {"cell": {"a": 5.675, "b": 2.867, "c": 5.774, "beta": 113.26}, "sites": [["Na", "2a", 0, 0, 0], ["Mn", "2d", 0, 0.5, 0.5], ["O", "4i", 0.2059, 0, 0.7061]], "relaxed_in": "r²SCAN+U (U = 1.7 eV on Mn)", "starting_structure": "a measured one from the Crystallography Open Database"}, "measured": ["The measured magnetic order is antiferromagnetic, by neutron diffraction, on a powder, at low temperature (quoted by Orlandi et al., arXiv:1807.10995, 2018).", "The measured ordered moment of its Mn atoms is 2.92 μB (quoted by Matsubara et al., arXiv:2006.16660, 2020).", "A real order can be non-collinear, or repeat over a longer distance than any of the few arrangements that are calculated.", "An ordered moment that is measured by neutrons includes the orbital part, and in an antiferromagnet is lowered by zero-point fluctuations of the spins, while a calculated one is the spin within a sphere."], "ground_state": {"method": "r²SCAN+U", "program": "dft", "energy_above_hull_meV_per_atom": 0}, "notes_on_the_results": {"notes": ["By their coarse meshes of k-points, the list's energies can be several meV off.", "Spins are opposed in all of the Mn–Mn pairs at 2.87 Å and in half at 3.18 Å. The spins form alternating (110) layers, 2.5 Å apart.", "This is the lowest state found from ten collinear starts. The list's distances and energies, per Mn, are from rougher runs with fewer k-points, on the structure relaxed from parallel spins. With the two compared states relaxed and with the full k-points, this state lies 48 meV per Mn below parallel spins. The list leaves out further states, from −25 up.", "The electrons with a U may settle in several states, and this is the lowest that a search found in this cell."]}}